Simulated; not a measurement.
{"formula": "CrP2O7", "space_group": "P2_1/c", "property": "refractive index and optical absorption", "method": {"name": "r²SCAN+U by independent particles, moved to HSE06's gap, without excitons, local fields, phonons or spin–orbit coupling", "program": "dft", "known_error": "We have no test on magnets, and in our tests on 54 other crystals with direct gaps over 1.2 eV, it missed the refractive index measured below the gap by 3% on average."}, "notes": ["HSE06 can hold up moments and open a false gap in a compound that is really a metal, as many with one d electron or a mixed valence are.", "The onsets share the error of HSE06's gap. In our tests on 44 magnetic insulators of 3d metals, HSE06 missed the measured gap, mostly an edge of absorption, by 0.7 eV on average, and was usually too wide.", "The remaining notes are on the crystal's structure and ground state.", "r²SCAN+U can choose the wrong magnetic order, or give one to a crystal that really has none."], "caution": "Some of these results are doubtful; see the notes after them.", "structure": {"cell": {"a": 8.388, "b": 4.864, "c": 13.454, "beta": 114.42}, "sites": [["Cr", "4e", 0.2434, 0.252, 0.4881], ["P", "4e", 0.1719, 0.7475, 0.6188], ["P", "4e", 0.3395, 0.7487, 0.8717], ["O", "4e", -0.0086, 0.6466, 0.1003], ["O", "4e", 0.168, 0.0501, 0.0836], ["O", "4e", 0.2705, 0.5681, 0.0725], ["O", "4e", 0.2156, 0.5654, 0.3974], ["O", "4e", 0.3243, 0.0521, 0.3966], ["O", "4e", 0.2884, 0.7381, 0.2453], ["O", "4e", 0.4739, 0.1426, 0.0792]], "relaxed_in": "r²SCAN+U (U = 1 eV on Cr)", "starting_structure": "a calculated one from the Materials Project"}, "values": {"refractive_index_at_long_wavelengths": 1.92, "electronic_permittivity": 3.7, "refractive_index_at_589_nm": 2.15, "refractive_index_at_589_nm_by_polarisation": {"perpendicular to the ab plane": 2.0, "along b": 2.21, "along a": 2.23}, "birefringence_at_long_wavelengths": 0.12, "birefringence_at_589_nm": 0.236, "abbe_number": null, "onset_of_direct_absorption_at_1_per_μm_eV": 2.33, "onset_above_band_gap_eV": 0.41, "onset_of_direct_absorption_at_10_per_μm_eV": 2.48, "direct_absorption_at_589_nm_per_μm": 0.44, "efficiency_of_an_ideal_solar_cell_0.5_μm_thick_by_direct_absorption_percent": 15.5}, "ground_state": {"method": "r²SCAN+U", "program": "dft", "energy_above_hull_meV_per_atom": 30, "magnetic_order": "ferromagnetic", "kind_of_order_is_decided_in_this_method": false}, "notes_on_the_results": {"notes": ["Every transition is moved up by 1.63 eV, which makes the least direct gap 1.93 eV, as in HSE06. That is also its band gap, to within 0.02 eV.", "The transition across r²SCAN+U's least direct gap, at Γ, is forbidden or nearly so: its Kane energy 2|p|²/m is under 0.01 eV. No transition at that point up to 3.0 eV higher has a mean Kane energy of 1 eV.", "Direct absorption that is under 1 per μm, but can still matter in a thick piece, begins at the least direct gap of 1.93 eV.", "The polarisations' onsets lie close together: their spread, from where one reaches 1 per μm to where all do, is 0.06 eV.", "Up to 9 eV, the mean ε₂, smoothed by 0.1 eV, has 6 peaks, of which the lowest in energy and the most prominent are 2.3 at 2.8 eV, 3.0 at 3.3 eV, 2.9 at 6.1 eV and 3.3 at 7.2 eV.", "Light of 589 nm lies above the direct gap, so the index there is the real part of a complex one, which we haven't tested and which can change fast with the wavelength. The mean index rises by 0.2107 from 656 to 486 nm, for an Abbe number of 5.5, which doesn't count, since the crystal absorbs at or near those wavelengths.", "Sunlight (AM1.5G) offers 16.6 mA/cm² above the band gap of 1.92 eV, of which a film 500 nm thick on a mirror, with no reflection at its front, absorbs 10.5. With only the radiative loss of a perfect absorber with that gap, a film's efficiency would be 15.5%. That is as uncertain as the absorption near the edge.", "The shift exceeds the gap that it corrects, so the strength of the absorption near the edge is uncertain. Where that absorption is strong, the index is uncertain too, even at long wavelengths. In a magnet one shift for all transitions is crude, and those within an ion's own shell, which colour many such crystals, are missing. Its magnetic order, with its orbitals, has less symmetry than the given structure, and so adds to any difference between polarisations. Domains, or warmth, would average that part out.", "The remaining notes are on the crystal's structure and ground state.", "The crystal's relaxation moved far from the starting structure.", "Another structure of this formula, one from the Materials Project in space group P2_1, lies 6 meV per atom below the crystal.", "The magnetic order is undecided, since the lowest states are too close to rank with confidence.", "The gap depends on the order: in r²SCAN+U and on the same k-points, another state, with opposed spins and no net moment, has a gap that is 0.11 eV wider.", "In our tests on oxides of tetravalent or pentavalent Cr, so narrow a gap in r²SCAN with a U was typically a quarter of HSE06's. So it may be several times too narrow, though the only one that we could set against measurement was too wide."]}, "run_times": {"this_property": ["HSE06 single point with band energies (40 atoms, 20 k-points, bands at 6 k-points, spin-polarised): 2.2 min on 32 vCPUs (Intel Xeon).", "r²SCAN+U single point with independent-particle optics (40 atoms, 96 k-points, 267 bands, k·p interpolation between the k-points, spin-polarised): 4.6 min on 16 vCPUs (AMD EPYC).", "r²SCAN+U single point with independent-particle optics (40 atoms, 96 k-points, 1 k-point for the optics, 66 empty bands, spin-polarised): 4.3 min on 16 vCPUs (AMD EPYC).", "Together these used 3.6 vCPU-hours."]}}